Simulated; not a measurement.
{"formula": "Ca2Ir3Al", "space_group": "R-3m", "property": "Bader charges", "method": {"name": "r²SCAN, with Bader's analysis of the density", "program": "our DFT code", "known_error": "In our tests on over 100 crystals, our DFT code's and VASP's mean charges of an element differed by 0.01 e in the median, and by about 0.3 e at most, in perchlorates, where our DFT code's match a calculation with all the electrons."}, "notes": ["A Bader charge is not an oxidation state: in a salt it's usually smaller, and in an alloy it also counts how the atoms share the space.", "Our own script averages the atoms' charges, and gives any maximum of the density on a bond between two like atoms of a non-metal or metalloid to those atoms.", "Electrons between the atoms, as in an electride, count as an atom's unless the density has a maximum there.", "The values leave out spin–orbit coupling."], "caution": "The crystal's structure or ground state is in some doubt; see the notes after the results.", "structure": {"cell": {"a": 5.507, "c": 12.188}, "sites": [["Ca", "6c", 0, 0, 0.3754], ["Ir", "9d", 0.5, 0, 0.5], ["Al", "3a", 0, 0, 0]], "relaxed_in": "r²SCAN", "starting_structure": "a calculated one from the Alexandria database"}, "values": {"mean_charges_e": {"Ca": 1.34, "Ir": -1.51, "Al": 1.86}, "mean_basin_volumes_Å3": {"Ca": 12.3, "Ir": 25.1, "Al": 6.9}}, "ground_state": {"method": "r²SCAN", "program": "our DFT code", "energy_above_hull_meV_per_atom": 30, "magnetic_order": "none"}, "notes_on_the_results": {"notes": ["The remaining notes are on the crystal's structure and ground state.", "Spin–orbit coupling takes the ground state's density of states at the Fermi level from 0.62 to 0.83 per eV per atom. So large a change may come from a sharp peak, and is then unreliable."]}, "run_times": {"this_property": ["Our DFT code, r²SCAN single point with Bader charges (6 atoms, 1,024 k-points): 15 s on 4 vCPUs (AMD EPYC)."]}}